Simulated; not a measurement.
{"formula": "InGeNbO6", "space_group": "P4_2nm", "property": "band gap under pressure", "method": {"name": "r²SCAN, from cells of slightly less and more volume with the shape and atoms relaxed, at 0 K", "program": "dft", "known_error": "In our tests of r²SCAN on nine mostly stiff crystals without moments, the gap's dE/d ln V was on average 1.0 eV from the measured one and its dE/dP 7 meV per GPa, though a soft crystal's error per GPa can be many times that."}, "notes": ["The remaining notes are on the crystal's structure and ground state.", "The gap in r²SCAN is typically 20 to 30% too narrow, by our tests."], "values": {"gap_slope_with_pressure_meV_per_GPa": 5.6, "gap_slope_with_log_volume_eV": -1.21, "least_direct_gap_slope_with_log_volume_eV": -1.21, "hydrostatic_bulk_modulus_GPa": 216}, "structure": {"cell": {"a": 4.687, "c": 9.209}, "sites": [["In", "2a", 0, 0, 0], ["Ge", "2a", 0, 0, 0.3312], ["Nb", "2a", 0, 0, 0.6699], ["O", "4c", 0.1794, 0.1794, 0.4915], ["O", "4c", 0.1988, 0.1988, 0.1831], ["O", "4c", 0.2131, 0.2131, 0.8165]], "relaxed_in": "r²SCAN", "starting_structure": "a calculated one from the Alexandria database"}, "ground_state": {"method": "r²SCAN", "program": "dft", "energy_above_hull_meV_per_atom": 67, "band_gap_eV": 2.61, "magnetic_order": "none"}, "notes_on_the_results": {"notes": ["With 2% less and more volume (steps of 0.02 in ln V), and the shape and atoms relaxed, the pressure changes by +4.55 and −4.09 GPa, which is a bulk modulus of 216 GPa. Each 1% of volume changes a by 0.40% and c by 0.21%.", "The r²SCAN gap changes by +26 meV when squeezed and by −23 meV when stretched, so dE/d ln V is −1.21 eV and dE/dP is 5.6 meV per GPa.", "The gap stays direct, so the least direct gap has nearly the same slope."]}, "run_times": {"this_property": ["r²SCAN relaxation in a fixed cell, 5 runs (18 atoms, 192 k-points): from 12 s (4 steps) to 19 s (5 steps) on 16 vCPUs (AMD EPYC), summing to 79 s.", "r²SCAN single point with band energies, 3 runs (18 atoms, 75 k-points, bands at 30 k-points): 13 to 16 s each on 4 vCPUs (AMD EPYC), summing to 44 s.", "Together these used 24 vCPU-minutes."]}}